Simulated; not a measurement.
{"property": "binding of a point defect to a dislocation", "host": "BAs", "host_structure": "zinc-blende", "dislocation": "30° Shockley partial", "burgers_vector": "1/6⟨112⟩, 1.95 Å long", "line": "⟨110⟩", "glide_plane": "{111}", "core": "As core", "form": "glide set, with its core atoms paired along the line", "defect": "P in place of As", "series": ["Substitutes for As, and its vacancy, at the 30° Shockley partial (As core) in BAs, by defect", "P in place of As at the dislocations of BAs, by dislocation"], "definition": "The defect's energy in the perfect crystal less that at its best place found at the core, each over the same cell without it, so that a positive value means attraction. The defect is defined by the atoms added and removed, and may take any shape. The main value has the Fermi level at the middle of each method's own gap, and on each side the charge that HSE06 makes stable there, among those found. The cores' own bands keep their filling.", "cell": "A periodic cell of 576 atoms, 13.5 Å long along the line, has two straight dislocations of opposite sign, joined by a ribbon of intrinsic stacking fault. Each lies 16 Å from the nearest other, and the cell was strained to cancel its mean stress, except along the line. The two cores are chemically unlike, and can carry opposite charges, which shifts each one's electrostatic potential. One dislocation takes the defect.", "method": "Plane-wave PAW DFT in our DFT code, at 0 K, with no vibrations or spin–orbit coupling. Every run has a cutoff of 330 eV (the middle of its fade, and below the program's default for many elements), with our DFT code's larger frozen core for As, and Gaussian smearing of 0.01 eV. r²SCAN relaxed the structures, at its own lattice. The values in HSE06 and a dielectric-dependent r²SCAN hybrid (10.7% exact exchange, which is 1/ε∞ in r²SCAN) are single points on those. Each supercell's energy follows our DFT code's search for lower electronic states, magnetic ones included. The reference is a perfect supercell of 576 atoms with the same length along the line. Forces are under 0.02 eV/Å, at the k-point (¼, ¼, ¼). Charged cells have Kumagai and Oba's correction, with r²SCAN's static permittivity (a mean of 9.4), and the two cells are aligned by the potential at the atoms farthest from the cores. A charge counts only where our own test finds its carriers bound to the defect, and not spread through the cell or along a core. A carrier that only a hybrid's own relaxation would trap is missed.", "search": "At the core the learned potential PET-MAD made 62 relaxations, from unlike sites and from random leaps. At each charge of the main search another learned potential relaxed 39 starts. DFT relaxed 19 structures: the lowest of those and some sites picked for their strain or bonding, and at other charges its own lowest and some with a bond opened. The perfect crystal was searched likewise, with 3 in DFT.", "known_errors": "This kind of calculation missed its small check against measurements. In Si, r²SCAN binds neutral O 44% and neutral B 90% more strongly than measured, and neutral Au 53% more weakly, though measurements average over sites. A weaker check of sites, mostly against images of nitride alloys, passed with 9 of 10: in eight cases in GaN, AlN and diamond (four from one experiment) r²SCAN puts the solute on the observed side of the core, as its size alone would, and in GaN it picks the dislocation that gathers more Al, but not the one that gathers more Mg. Binding energies in other hosts, and the charge levels, are unchecked. In 15 repeats, a cell with 1.8 times the atoms changed r²SCAN's binding by 0.025 eV (3%) on average, and by up to 0.08 eV (20%) for a charged dopant in GaAs. In 5, a longer line changed it by 0.016 eV (1%) on average. In 29 random cases, two searches from different seeds, one twice as wide and neither with exchanges of atoms, gave main values within 0.05 eV in 25. For a vacancy and an interstitial in SiC they differed by 0.6 and 0.7 eV (19 and 66%). In 6 cases the energy at some charge differed by over 0.1 eV, so the other charges and the levels are less sure. On 67 bindings in 14 semiconductors, r²SCAN in VASP differed by 0.024 eV (2%) on average, and at most by 0.18 eV (43%), for Cu in InP. That leaves out five in which VASP ended in another spin state, and those in which it gave no value. In 58 tests of r²SCAN, PBEsol and RPBE on small cells, these settings gave forces within 0.5% of those at 600 eV with the default cores.", "doubts": ["Some of these results are doubtful; see the notes after them."], "charge": {"at_the_core": 0, "in_the_perfect_crystal": 0}, "binding_energy_eV": {"r²SCAN": 0.17}, "by_charge": {"+2": {"r²SCAN at the core": "leaves holes in a band", "r²SCAN in the perfect crystal": "leaves holes in a band"}, "0": {"r²SCAN at the core": "4 B at 1.94–1.99 Å, 0.0 μB", "r²SCAN in the perfect crystal": "4 B at 1.99 Å, 0.0 μB", "binding_eV": {"r²SCAN": 0.17}}, "−1": {"r²SCAN at the core": "3 B at 1.92–1.95 Å, 1.0 μB, but not stable while the clean core is neutral, so the core itself may hold these carriers", "r²SCAN in the perfect crystal": "not calculated"}, "−2": {"r²SCAN at the core": "4 B at 1.95–2.02 Å, 0.0 μB, but not stable while the clean core is neutral, so the core itself may hold these carriers", "r²SCAN in the perfect crystal": "leaves electrons in a band"}}, "charge_levels": {"about": "Transitions between the charges that count, in eV above the perfect crystal's valence edge, so with no shallow, hydrogen-like ones. HSE06 has only the charges that r²SCAN makes stable, or nearly so, in or near its gap, at the core or in the crystal. The core's are given only within the window in which the clean core stays neutral, as judged by the clean array's bands and by opening a bond to trap two carriers.", "r²SCAN": {"crystal's_gap": 1.4, "in_the_perfect_crystal": "none found", "window": [0.11, 0.7], "at_the_core": "none found", "binding_eV_with_the_Fermi_level_at_the_window's_ends": [0.17, 0.17]}, "HSE06": {"crystal's_gap": 1.84, "in_the_perfect_crystal": "none found", "window": [0.12, 1.16], "at_the_core": "none found"}}, "by_place": {"about": "r²SCAN's binding at each unlike place that it relaxed, with the charge 0 there and in the perfect crystal.", "columns": ["x from the core's middle (Å)", "y", "the clean site's volume (% over the crystal's)", "nearest atoms", "binding (eV)"], "rows": [[0.9, -3.6, -4.6, "4 B at 1.94–1.99 Å", 0.17], [-2.0, -3.5, -3.2, "4 B at 1.95–2.02 Å", 0.12], [-2.0, -3.5, -2.8, "4 B at 1.95–2.02 Å", 0.09], [-9.4, 7.7, 0.0, "4 B at 1.99–2.00 Å", 0.0, "between the dislocations"], [0.0, -0.9, 12.8, "3 B + 1 As at 1.93–2.55 Å", -0.07], [-0.1, -0.9, 12.2, "3 B + 1 As at 1.93–2.55 Å", -0.08]]}, "structures_in_r²SCAN": {"about": "Of the main states. Atoms are given in Å from the guest, with z along the line, and at the core y normal to {111}. The crystal's nearest neighbours are 2.07 Å apart. A Löwdin charge depends on its basis, and suits only a comparison of the two places.", "clean_core": {"period_ang": 6.77, "in_6.77_ang_of_line": {"rings_of_3_4_5_or_7_atoms": {"5": 3}, "atoms_without_their_four_usual_neighbours": {"As bonded to 1 As and 3 B": 2}}, "shortest_and_longest_bonds_ang": {"B–As": [2.01, 2.19], "As–As": [2.6, 2.6]}, "least_and_greatest_bond_angle_deg": [93, 125]}, "at_the_core": {"ang_from_the_core's_middle": 3.7, "side": "the extra half-plane's (compressed)", "clean_site's_Voronoi_volume_percent_over_the_crystal's": -4.6, "clean_site's_neighbours": {"B": 4}, "nearest_atoms": "4 B at 1.94–1.99 Å", "ang_off_its_site": 0.01, "host_atoms_that_moved_over_0.3_bonds": 0, "Lowdin_charge_e": 0.69, "moment_added_to_the_cell_muB": 0.0, "atoms": ["P 0.00 0.00 0.00", "B 0.00 -1.94 0.01", "B -0.97 0.68 -1.55", "B 1.82 0.77 -0.13", "B -0.94 0.67 1.62", "As -1.01 2.70 -1.24", "As -0.95 2.70 1.34", "As 2.85 0.13 1.55", "As 0.96 -2.64 1.69", "As -2.92 0.06 -1.50", "As 0.96 -2.64 -1.70", "As -1.95 -2.64 0.11", "As -0.03 0.10 -3.36", "As -0.03 0.10 3.38", "As 2.85 0.13 -1.83", "As 1.85 2.87 -0.24", "As -2.90 0.07 1.85"]}, "in_the_perfect_crystal": {"nearest_atoms": "4 B at 1.99 Å", "ang_off_its_site": 0.0, "host_atoms_that_moved_over_0.3_bonds": 0, "Lowdin_charge_e": 0.65, "moment_added_to_the_cell_muB": 0.0, "relaxation_volume_from_the_cell's_pressure_ang3": -4.4, "atoms": ["P 0.00 0.00 0.00", "B 0.00 -1.99 0.00", "B 1.88 0.66 0.00", "B -0.94 0.66 -1.63", "B -0.94 0.66 1.63", "As 0.97 -2.74 1.69", "As 0.97 -2.74 -1.69", "As 2.91 0.00 1.69", "As -1.95 -2.74 0.00", "As 2.91 0.00 -1.69", "As 1.94 2.75 0.00", "As -0.97 2.75 1.68", "As -2.92 0.00 -1.68", "As -0.97 2.75 -1.68", "As -2.92 0.00 1.68", "As 0.00 0.00 -3.37", "As 0.00 0.00 3.37"]}}, "notes_on_the_results": {"doubts": ["In r²SCAN the clean cell would itself take up charge at that Fermi level, so the neutral line isn't the true reference there."]}, "run_times": ["r²SCAN relaxation of the host alone in the dipole's cell, with a search for lower electronic states, in our DFT code (576 atoms): 33 s on one H100.", "a search of a defect's sites and shapes, with the learned potential PET-MAD, 2 runs (576 atoms): 208 to 379 s each on 16 vCPUs (AMD EPYC 9755).", "r²SCAN relaxation of the defect in the dipole's cell, with a search for lower electronic states, in our DFT code, 19 runs (576 atoms): 20 to 53 s each on one H100.", "relaxations with a learned potential, and not DFT, 7 runs (576 atoms): 2 to 6 s each on one shared H100.", "r²SCAN relaxation of the host after the guest has left, in the dipole's cell, with a search for lower electronic states, in our DFT code, 2 runs (576 atoms): 20 to 26 s each on one H100.", "HSE06 single point of the defect in the dipole's cell, with a search for lower electronic states, in our DFT code, 2 runs (576 atoms): 35 to 36 s each on one H100.", "HSE06 single point of the host alone in the dipole's cell, with a search for lower electronic states, in our DFT code (576 atoms): 39 s on one H100.", "r²SCAN relaxation of carriers that the clean core traps, in the dipole's cell, with a search for lower electronic states, in our DFT code, 2 runs (576 atoms): 25 to 28 s each on one H100.", "HSE06 single point of carriers that the clean core traps, in the dipole's cell, with a search for lower electronic states, in our DFT code (576 atoms): 38 s on one H100.", "dielectric-dependent r²SCAN hybrid single point of the defect in the dipole's cell, with a search for lower electronic states, in our DFT code (576 atoms): 45 s on one H100.", "dielectric-dependent r²SCAN hybrid single point of the host alone in the dipole's cell, with a search for lower electronic states, in our DFT code (576 atoms): 48 s on one H100.", "r²SCAN relaxation of the host alone in the perfect supercell, with a search for lower electronic states, in our DFT code (576 atoms): 20 s on one H100.", "r²SCAN relaxation of the defect in the perfect supercell, with a search for lower electronic states, in our DFT code, 3 runs (576 atoms): 20 to 24 s each on one H100.", "HSE06 single point of the defect in the perfect supercell, with a search for lower electronic states, in our DFT code (576 atoms): 36 s on one H100.", "HSE06 single point of the host alone in the perfect supercell, with a search for lower electronic states, in our DFT code (576 atoms): 38 s on one H100.", "dielectric-dependent r²SCAN hybrid single point of the defect in the perfect supercell, with a search for lower electronic states, in our DFT code (576 atoms): 46 s on one H100.", "dielectric-dependent r²SCAN hybrid single point of the host alone in the perfect supercell, with a search for lower electronic states, in our DFT code (576 atoms): 47 s on one H100."]}